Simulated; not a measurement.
{"step": "C2* → 2 C*", "face": "C54-TiSi₂(111)", "about": "Part of a network of reactions for the thermal atomic layer deposition of TiSi2 on itself. The slab was cut from the crystal at rev-vdW-DF2's lattice (a = 4.805, b = 8.267, c = 8.541 Å), and is 6.9 Å thick, with its lowest 42% of atoms held and Si outermost. In rev-vdW-DF2 it had the lowest surface energy of 26 endings of 9 low-index faces that aren't polar, each in its smallest cell, at chemical potentials midway between those of the film's equilibria with its two neighbouring solids. In rev-vdW-DF2's tests of this slab with Cl, CO and an adatom, a finer k-mesh than the energies' moved an energy of adsorption by up to 0.01 eV (1.1%), a wider cell (where the site was the same) by 0.006 eV (0.5%), and more held layers by 0.04 eV (3.5%), where the percentages are of those energies' mean size. The film is taken to be this form of the crystal, though it may grow in another, or be amorphous.", "method": "Plane-wave PAW DFT in our DFT code. rev-vdW-DF2 made the structures and vibrations, from starts that learned potentials proposed, and r²SCAN+rVV10, optB88-vdW and RPBE are single points on those structures. optB88-vdW is close kin to rev-vdW-DF2, so their agreement shows little, and RPBE has no dispersion, so it binds large fragments too weakly. A star marks what is adsorbed. Each fragment is alone in its cell on a clean face, where a film that grows is crowded and rough. Energies are electronic, with no zero-point energy unless they say so. The slab is Ti24Si48, with its lowest 30 atoms held, in a cell of 1.36 nm² by 20 Å, with a dipole correction. Its k-mesh is 2×2 shifted for structures and 3×3 for energies, which are extrapolated from a Gaussian smearing of 0.2 eV. Each energy had a search for lower electronic states. rev-vdW-DF2's also tested for a magnet, and the other methods have spin only where it found one. Wavenumbers are with the slab held still, so by the reduced mass the stretch of a bond to one of its atoms is too low, by up to about half where that atom is much the lighter. Reactants and products are each at their lowest found, and apart, from runs that aren't among those timed here. Atoms count as bonded within 1.22 times the sum of their covalent radii plus 0.1 Å, and hollows of different stacking aren't told apart.", "search": "The learned potential PET-MAD began 18 scans and 40 guesses with the bonds half made, and refined the lowest, which it also tried at 24 other places. Another learned potential climbed from 32 copies of the lowest tops. DFT tried 3 of the lowest paths, and a lower one may exist. Moves between sites and conformers are taken to be faster than the step. One calculator jumped between all these structures, which is the likely cause of any warning on its trajectory's energy.", "known_errors": ["Against 15 barriers of small molecules on Ru, Rh, Ir and NiAl, derived from measurements (three are those of functionals that match molecular beams, one of them RPBE), the mean absolute error was 0.41 eV (46% of the mean size) in rev-vdW-DF2, 0.50 (55%) in r²SCAN+rVV10, 0.35 (39%) in optB88-vdW and 0.16 (18%) in RPBE. On average rev-vdW-DF2 put the 7 from the gas 0.56 eV (77%) too low, the 5 splittings on the surface 0.29 eV (31%) too low and the 3 recombinations 0.28 eV (22%) too high. In rev-vdW-DF2, 29 differences between them of over 0.2 eV (0.87 on average) were 58% off, and 86% had the right sign. So rev-vdW-DF2 missed our pass mark (0.2 eV and 25%, with differences under 50% off and 85% right in sign). RPBE met it. Trends between faces are barely tested. No measured case had a halogen, a precursor or a large ligand, or was on Mo or a silicide.", "No measured case had B, Si, P, a bare cluster or a C–C scission, and the error in an energy of formation grows with each atom.", "A random 162 steps were searched again on PET-MAD alone, about three times as hard and from another seed. In rev-vdW-DF2 its top was over 0.1 eV lower (about 14% of a typical barrier) in 24, and that much higher in 11. Only 10 of the lower ones were converged saddles that lead to the products, and those were at most 0.5 eV lower.", "As a test of the program alone, VASP made r²SCAN+rVV10 single points on the same structures for 1099 steps of smaller fragments without spin. Its barriers differed from our DFT code's by a mean 0.004 eV (0.6% of their mean size), and by at most 0.03."], "outcome": "The top is a saddle that was converged on DFT's forces, with a negative curvature along its mode. DFT relaxations from its two sides gave the structures before and after it. Those could stop at 0.05 eV/Å, so either may be a shelf and no true minimum.", "top_above_the_reactants_eV": {"rev-vdW-DF2": 1.01, "r²SCAN+rVV10": 1.04, "optB88-vdW": 0.94, "RPBE": 1.07, "range": "0.13 eV, 13% of their mean size (0.10 eV without RPBE)"}, "reaction_energy_eV": {"rev-vdW-DF2": -0.51, "r²SCAN+rVV10": -0.58, "optB88-vdW": -0.62, "RPBE": -0.47, "range": "0.15 eV, 28% of their mean size (0.11 eV without RPBE)", "signs": "agree"}, "rates": {"about": "By transition-state theory, at kT/h over the highest in free energy of the top and the two sides, with no tunnelling, diffusion or count of equivalent paths. Where two fragments meet, a constant is per site, and is to be multiplied by both coverages. The adsorbate's atoms vibrate harmonically on a rigid slab, with imaginary modes and those under 50 cm⁻¹ raised to that, which understates the entropy of what is loosely bound.", "°C": [200, 300, 400], "forward": {"rev-vdW-DF2_zero_point_change_to_the_top_eV": -0.03, "rev-vdW-DF2_prefactor_over_the_top_at_300_°C_per_s": "6.7e+12", "log10_rate_constant_per_s": {"rev-vdW-DF2": [2.4, 4.2, 5.5], "r²SCAN+rVV10": [2.0, 3.9, 5.3], "optB88-vdW": [3.1, 4.9, 6.1], "RPBE": [1.8, 3.7, 5.1], "range": [1.3, 1.2, 1.0], "range_without_RPBE": [1.1, 1.0, 0.8]}}, "backward": {"rev-vdW-DF2_zero_point_change_to_the_top_eV": -0.04, "rev-vdW-DF2_prefactor_over_the_top_at_300_°C_per_s": "1.0e+13", "log10_rate_constant_per_s": {"rev-vdW-DF2": [-2.8, 0.0, 2.0], "r²SCAN+rVV10": [-3.9, -0.9, 1.2], "optB88-vdW": [-3.3, -0.4, 1.7], "RPBE": [-3.0, -0.2, 1.8], "range": [1.1, 0.9, 0.8], "range_without_RPBE": [1.1, 0.9, 0.8]}}}, "in_rev-vdW-DF2": {"apart": {"C2*": "C to 2 Si and 2 Ti (×2)", "C*": "C to 3 Si and 2 Ti"}, "along_the_path": {"before": {"eV_against_the_top_on_the_structures_mesh": -1.01, "parting_C1–C2_Å": 1.42, "bonded": "C to 2 Si and 2 Ti (×2)"}, "top": {"eV_against_the_top_on_the_structures_mesh": 0.0, "parting_C1–C2_Å": 2.11, "bonded": "C to 3 Si and 2 Ti; C to 2 Si and 2 Ti"}, "after": {"eV_against_the_top_on_the_structures_mesh": -0.22, "parting_C1–C2_Å": 2.67, "bonded": "C to 3 Si and 2 Ti; C to 2 Si and 2 Ti"}}, "at_the_top": {"bonds_to_the_slab_Å": {"C1–Si(s)": [1.93, 2.02, 2.05], "C1–Ti(s)": [2.01, 2.14], "C2–Si(s)": [1.81, 1.83], "C2–Ti(s)": [2.16, 2.32]}, "bader_charge_e": -3.96, "bader_charges_e": {"C1": -2.0, "C2": -1.97}, "work_function_eV": {"clean": 4.68, "with_it": 4.71}, "d_band_centre_of_the_bonded_atoms_when_clean_eV": 1.1, "largest_move_of_a_slab_atom_Å": 0.62, "wavenumbers_cm-1": "272i 323 412 474 651 836", "structure_Å": "C1 0.00 0.00 -0.57; C2 -1.87 0.72 0.11; Si(s) 0.22 -1.08 -2.30; Ti(s) -0.79 1.34 -1.85; Ti(s) 2.03 0.54 -0.98; Si(s) -1.72 -1.04 -0.38; Si(s) 0.82 -1.52 0.28; Ti(s) -3.72 0.57 -1.00; Si(s) -2.22 2.49 0.28"}}, "notes_on_the_results": {"doubts": ["C* moves an atom of the slab by 1.31 Å, so it doesn't simply lie on the face as that was cut."]}, "run_times": ["a search for a fragment's poses with the learned potential PET-MAD (74 atoms): 182 s on 16 vCPUs (AMD EPYC).", "a search for a step's saddles with the learned potential PET-MAD (74 atoms): 331 s on 16 vCPUs (AMD EPYC).", "rev-vdW-DF2 search for a saddle and its ends in our DFT code, with the learned potential PET-MAD choosing the steps, 2 runs (74 atoms): 254 to 450 s each on 16 vCPUs (AMD EPYC).", "rev-vdW-DF2 relaxation of a slab in our DFT code (72 atoms): 25 s on 16 vCPUs (AMD EPYC).", "rev-vdW-DF2 single point on a slab in our DFT code, with a search for lower electronic states, 3 runs (72 to 74 atoms): 29 to 302 s each on 16 vCPUs (AMD EPYC).", "r²SCAN+rVV10 single point on a slab in our DFT code, with a search for lower electronic states, 2 runs (72 to 74 atoms): 90 to 155 s each on 16 vCPUs (AMD EPYC).", "optB88-vdW single point on a slab in our DFT code, with a search for lower electronic states, 2 runs (72 to 74 atoms): 30 to 46 s each on 16 vCPUs (AMD EPYC).", "RPBE single point on a slab in our DFT code, with a search for lower electronic states, 2 runs (72 to 74 atoms): 27 to 28 s each on 16 vCPUs (AMD EPYC).", "searches for saddles and their ends with a learned potential, and not DFT (74 atoms): 22 s on one shared H100.", "rev-vdW-DF2 force constants of an adsorbate by finite differences in our DFT code (74 atoms): 175 s on 16 vCPUs (AMD EPYC)."]}